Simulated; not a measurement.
{"material": "amorphous SiO₂/largely crystalline HfO₂ with an oxide layer of 75% Sr and 25% Mo", "family": "dipole layers between amorphous silica and largely crystalline hafnia", "design": {"dopant": "Sr", "codopant": "Mo", "share": 25}, "added_cations_1e14_per_cm2": {"Mo": 1.81, "Sr": 5.44}, "method": "Learned potentials made this structure. NEP89 quenched the two films, and PET-MAD relaxed them, and then, with every mass set to 25 u, melted the middle of the stack at 5000 K, held it at 3200 K for 4.5 ps, cooled it to 1400 K in 9 ps and then to 100 K, and relaxed it. r²SCAN at 500 eV (PAW, Γ point, dipole correction) then relaxed it for up to 12 steps, towards 0.12 eV/Å. Atoms tagged 0 stayed where the potentials put them, and those tagged 2 moved as one body. The undoped stacks' and crystalline oxides' values were calculated beforehand in the DFT code, with the same PAW files. A threshold shift is the vacuum step of a blank, which is the same stack with a layer of HfO₂, less this stack's.", "check_against_measurements": "This method missed its check: for six elements, differences between mean shifts were 0.32 V off, where 0.25 was allowed and predicting no change gives 0.44. That supports a large change's direction, and not its size. The other quantities are unchecked. No measured shift was compared for Mo. Measured with Sr alone, in other stacks: the most negative of five caps of unknown dose (Kirsch et al., Applied Physics Letters, 2008), whose shifts were 0.25 to 0.6 V in size (Sivasubramani et al., VLSI Symposium 2007).", "limits": "There is no silicon channel, gate metal or fixed charge, and the layer was put at the interface by hand. The potentials have no explicit long-range electrostatics. PET-MAD's energies favour large dipoles more than r²SCAN's do, so it probably exaggerates differences between layers. The slab's free faces can set its gap. The melt's height is fixed by an assumed volume for each oxide, which the added thickness mostly repeats.", "note": "This is one small glass. Its step scatters from glass to glass by 0.6 to 1.2 V, depending on the layer, so only the mean of many is a prediction. A state's shares are as the DFT code divides it among the atoms, and another division would give other shares.", "zero_of_the_shifts": "The blank only adds HfO₂ to HfO₂, which should shift nothing, yet its vacuum step lies 0.26 ± 0.05 V from that of the stack with no layer, for an unknown cause. So the zero of these shifts is unsure by about that much, and those from the blank were mostly more negative than the measured ones.", "threshold_shift_of_all_cells_V": {"mean": -0.851, "standard_error": 0.081, "cells": 127, "mean_from_the_stack_with_no_layer": -0.588}, "r2SCAN": {"vacuum_step_hafnia_less_silica_eV": -1.514, "slab_gap_eV": 1.886, "highest_filled_state_shares": {"Si": 0.04, "O": 0.95, "Hf": 0.0, "Sr": 0.02, "Mo": 0.0}, "lowest_empty_state_shares": {"Si": 0.01, "O": 0.38, "Hf": 0.02, "Sr": 0.01, "Mo": 0.59}, "threshold_shift_V": 0.893, "largest_force_left_eV_per_angstrom": 0.241, "dopants": {"Mo": {"effective_coordination_number": 4.24, "oxygen_bond_angstrom": 1.814, "share_of_its_oxygens_on_Si": 0.2, "share_of_its_oxygens_on_Hf": 0.5}, "Sr": {"effective_coordination_number": 4.86, "oxygen_bond_angstrom": 2.529, "share_of_its_oxygens_on_Si": 0.58, "share_of_its_oxygens_on_Hf": 0.33}}, "Si_O_Si_bridges": 41, "oxygens_on_one_Si": 14, "O_O_bonds": 0}, "structure_from_the_learned_potentials": {"cell_angstrom": [10.5, 10.5, 30.0], "elements": "Si O O Si Si O O O O Si O O O Si O Si O Si O O O O Si O Si Si Si Si O O Si O O O Si Si Si Si O O O O Si O O O Si O O O O O O O O Si O O O O O O O O O Si O Si O Si O Si O O O Hf O O Hf O Hf Hf Hf O O Hf Hf O Hf O O O Hf O Hf O O O O O Hf Hf O O Hf O Hf O O O O O O Hf Hf O O Hf O O O O O Hf O Hf O O O Hf O Hf O O O Hf Hf O O Hf O O O O O Sr Mo O Sr Sr O O O O Sr Mo Sr O O O O O O Sr", "tags": "01111010111010101101110001110011001101001000010100111111110111100010000121221121212121122221121111212221221111211112212212112222221221121211212111111111111111111111", "positions_angstrom": [[6.169, 8.598, 8.68], [2.71, 10.377, 13.247], [9.704, 3.179, 9.94], [9.547, 0.879, 11.859], [9.082, 10.17, 14.438], [3.147, 6.063, 6.921], [1.573, 5.099, 17.031], [7.966, 6.501, 6.178], [2.765, 8.398, 10.718], [8.879, 8.142, 16.355], [1.423, 5.935, 13.992], [3.481, 0.656, 8.341], [8.814, 10.306, 12.817], [1.668, 5.991, 7.611], [5.374, 8.251, 10.057], [1.436, 3.488, 6.312], [1.685, 2.128, 14.399], [1.931, 1.316, 13.041], [7.749, 8.847, 8.872], [2.529, 4.867, 11.903], [4.937, 1.329, 10.362], [0.09, 8.543, 9.705], [9.06, 3.06, 6.658], [9.16, 4.525, 7.302], [2.323, 1.757, 8.529], [1.152, 5.558, 12.458], [4.119, 4.98, 12.121], [1.353, 7.666, 10.239], [2.502, 4.258, 5.299], [5.231, 5.897, 5.521], [8.986, 7.963, 9.581], [8.521, 0.951, 15.268], [0.892, 1.212, 9.05], [1.892, 6.64, 9.091], [4.268, 8.031, 11.204], [9.22, 3.751, 11.415], [6.396, 6.218, 6.665], [4.319, 10.143, 13.541], [6.425, 4.864, 7.602], [9.197, 1.808, 7.691], [10.464, 4.502, 12.149], [5.918, 7.503, 7.521], [6.14, 3.351, 7.025], [2.119, 2.193, 6.976], [5.834, 2.175, 8.095], [2.911, 2.867, 9.543], [3.899, 4.96, 5.949], [4.671, 8.852, 12.567], [10.445, 3.09, 5.718], [4.702, 3.563, 6.276], [5.328, 0.837, 13.525], [2.996, 2.113, 12.076], [0.883, 6.903, 11.59], [8.919, 2.338, 12.27], [4.689, 4.587, 13.55], [3.863, 2.506, 10.793], [4.767, 3.82, 11.127], [9.208, 0.675, 10.269], [7.493, 2.953, 6.143], [4.069, 9.597, 15.135], [8.511, 7.554, 11.014], [0.636, 0.963, 12.124], [7.848, 4.521, 11.606], [9.209, 6.753, 8.509], [0.376, 6.528, 6.691], [5.028, 0.92, 8.76], [8.466, 8.664, 14.847], [9.854, 1.72, 9.174], [5.696, 10.062, 8.26], [9.309, 6.097, 7.061], [1.32, 4.409, 7.672], [0.084, 5.744, 17.202], [7.351, 10.088, 22.883], [9.118, 6.129, 20.793], [2.097, 2.352, 24.649], [5.601, 3.723, 23.173], [9.316, 4.737, 17.202], [2.116, 8.686, 21.035], [3.853, 6.307, 24.276], [0.186, 6.067, 18.838], [2.101, 3.722, 23.176], [5.663, 9.884, 19.406], [9.1, 8.974, 23.176], [3.789, 3.409, 18.989], [5.604, 5.162, 24.7], [7.388, 2.002, 20.574], [0.319, 7.32, 20.599], [7.349, 7.562, 22.692], [0.353, 6.309, 24.276], [0.348, 7.561, 22.692], [9.101, 7.603, 24.649], [5.572, 3.442, 20.973], [2.068, 9.919, 19.322], [5.602, 10.412, 24.699], [2.144, 4.701, 19.233], [5.567, 0.912, 20.744], [7.386, 0.649, 18.96], [9.066, 3.412, 21.007], [2.098, 7.602, 24.651], [0.337, 0.706, 18.883], [2.1, 8.973, 23.177], [7.352, 6.308, 24.275], [3.846, 7.561, 22.693], [7.322, 8.648, 19.206], [0.351, 1.059, 24.274], [0.351, 10.086, 22.886], [0.355, 2.056, 20.531], [5.567, 8.667, 21.061], [2.139, 0.912, 20.698], [5.092, 6.678, 15.56], [0.347, 2.31, 22.69], [3.879, 5.9, 18.968], [7.62, 7.171, 16.755], [8.996, 4.653, 19.322], [7.336, 7.229, 20.612], [9.101, 10.412, 24.699], [3.844, 2.31, 22.69], [5.547, 4.718, 19.34], [0.352, 4.838, 22.886], [2.102, 10.411, 24.7], [2.151, 3.452, 20.991], [5.598, 2.353, 24.645], [2.033, 6.149, 20.664], [3.829, 7.294, 20.552], [2.104, 5.16, 24.701], [3.851, 1.059, 24.274], [9.098, 2.353, 24.645], [3.851, 4.837, 22.886], [5.598, 7.603, 24.648], [9.101, 3.724, 23.174], [7.367, 3.287, 19.007], [7.352, 1.06, 24.272], [3.85, 10.086, 22.886], [9.132, 0.9, 20.767], [3.859, 8.719, 19.102], [5.6, 8.974, 23.175], [3.84, 2.089, 20.524], [7.346, 2.313, 22.689], [5.551, 6.155, 20.834], [9.108, 9.88, 19.308], [9.102, 5.162, 24.699], [0.375, 3.482, 19.115], [7.352, 4.839, 22.884], [7.29, 5.817, 19.087], [9.124, 8.674, 21.024], [6.973, 1.881, 16.895], [6.487, 5.854, 16.102], [9.12, 9.417, 17.282], [1.713, 8.26, 14.803], [7.205, 6.662, 12.534], [0.158, 10.0, 14.749], [4.182, 1.742, 16.194], [0.41, 8.702, 19.153], [2.269, 10.064, 17.085], [2.858, 4.185, 15.105], [4.005, 0.122, 16.745], [6.498, 2.823, 12.888], [5.862, 4.496, 17.119], [4.59, 6.476, 11.651], [5.648, 10.098, 17.237], [3.884, 0.685, 18.749], [10.241, 7.142, 16.353], [7.248, 5.157, 14.697], [0.336, 1.218, 16.38]]}, "structure_after_r2SCAN": {"cell_angstrom": [10.5, 10.5, 30.0], "elements": "Si O O Si Si O O O O Si O O O Si O Si O Si O O O O Si O Si Si Si Si O O Si O O O Si Si Si Si O O O O Si O O O Si O O O O O O O O Si O O O O O O O O O Si O Si O Si O Si O O O Hf O O Hf O Hf Hf Hf O O Hf Hf O Hf O O O Hf O Hf O O O O O Hf Hf O O Hf O Hf O O O O O O Hf Hf O O Hf O O O O O Hf O Hf O O O Hf O Hf O O O Hf Hf O O Hf O O O O O Sr Mo O Sr Sr O O O O Sr Mo Sr O O O O O O Sr", "tags": "01111010111010101101110001110011001101001000010100111111110111100010000121221121212121122221121111212221221111211112212212112222221221121211212111111111111111111111", "positions_angstrom": [[6.169, 8.598, 8.68], [2.781, 10.387, 13.107], [9.647, 3.139, 9.964], [9.595, 0.722, 11.792], [9.195, 9.762, 14.291], [3.147, 6.063, 6.921], [1.268, 4.086, 16.782], [7.966, 6.501, 6.178], [2.721, 8.259, 10.862], [8.868, 7.4, 15.994], [1.635, 5.574, 13.916], [3.481, 0.656, 8.341], [8.945, 10.044, 12.68], [1.668, 5.991, 7.611], [5.277, 8.204, 9.958], [1.436, 3.488, 6.312], [1.614, 2.065, 14.27], [1.955, 1.288, 12.929], [7.749, 8.847, 8.872], [2.601, 4.861, 11.6], [4.943, 1.314, 10.364], [0.031, 8.445, 9.866], [9.06, 3.06, 6.658], [9.16, 4.525, 7.302], [2.323, 1.757, 8.529], [1.252, 5.319, 12.39], [4.163, 4.948, 11.998], [1.313, 7.551, 10.32], [2.502, 4.258, 5.299], [5.231, 5.897, 5.521], [8.922, 7.902, 9.625], [8.443, 0.376, 15.185], [0.892, 1.212, 9.05], [1.892, 6.64, 9.091], [4.292, 7.986, 11.187], [9.244, 3.589, 11.497], [6.396, 6.218, 6.665], [4.296, 9.985, 13.552], [6.425, 4.864, 7.602], [9.197, 1.808, 7.691], [10.569, 4.251, 12.157], [5.918, 7.503, 7.521], [6.14, 3.351, 7.025], [2.119, 2.193, 6.976], [5.834, 2.175, 8.095], [2.921, 2.882, 9.509], [3.899, 4.96, 5.949], [4.798, 8.913, 12.425], [10.445, 3.09, 5.718], [4.702, 3.563, 6.276], [5.344, 0.608, 13.968], [3.063, 2.154, 12.056], [0.833, 6.735, 11.662], [8.927, 2.142, 12.286], [4.659, 4.466, 13.416], [3.891, 2.531, 10.739], [4.851, 3.819, 10.994], [9.214, 0.61, 10.206], [7.493, 2.953, 6.143], [3.822, 9.028, 14.869], [8.336, 7.428, 10.998], [0.693, 0.887, 11.982], [7.909, 4.393, 11.781], [9.209, 6.753, 8.509], [0.376, 6.528, 6.691], [5.028, 0.92, 8.76], [8.79, 8.1, 14.48], [9.854, 1.72, 9.174], [5.696, 10.062, 8.26], [9.309, 6.097, 7.061], [1.32, 4.409, 7.672], [-0.14, 4.899, 16.899], [7.007, 9.072, 22.562], [8.679, 5.149, 20.338], [1.754, 1.337, 24.328], [5.258, 2.708, 22.852], [9.052, 3.928, 16.841], [1.771, 7.679, 20.722], [3.509, 5.292, 23.955], [-0.073, 5.13, 18.548], [1.757, 2.707, 22.854], [5.341, 8.952, 19.089], [8.757, 7.958, 22.855], [3.423, 2.432, 18.717], [5.26, 4.147, 24.378], [7.053, 1.05, 20.258], [-0.03, 6.363, 20.281], [7.006, 6.546, 22.371], [0.009, 5.294, 23.955], [0.004, 6.546, 22.37], [8.757, 6.588, 24.328], [5.23, 2.446, 20.647], [1.71, 8.964, 19.066], [5.259, 9.397, 24.378], [1.79, 3.753, 18.961], [5.243, -0.069, 20.461], [7.06, -0.26, 18.664], [8.76, 2.457, 20.677], [1.754, 6.587, 24.33], [0.052, -0.214, 18.608], [1.756, 7.958, 22.856], [7.009, 5.293, 23.954], [3.502, 6.546, 22.372], [6.994, 7.722, 18.836], [0.008, 0.044, 23.952], [0.007, 9.071, 22.564], [0.012, 1.091, 20.226], [5.26, 7.666, 20.731], [1.777, -0.077, 20.487], [5.006, 5.802, 15.891], [0.004, 1.295, 22.368], [3.501, 4.923, 18.65], [7.587, 6.439, 16.125], [8.678, 3.676, 18.939], [6.976, 6.312, 20.235], [8.757, 9.396, 24.378], [3.501, 1.295, 22.369], [5.165, 3.681, 18.967], [0.009, 3.822, 22.565], [1.758, 9.396, 24.379], [1.76, 2.469, 20.669], [5.255, 1.338, 24.324], [1.694, 5.175, 20.396], [3.505, 6.314, 20.219], [1.76, 4.145, 24.38], [3.508, 0.044, 23.953], [8.755, 1.338, 24.324], [3.508, 3.822, 22.565], [5.255, 6.588, 24.326], [8.758, 2.709, 22.852], [7.055, 2.409, 18.733], [7.008, 0.045, 23.951], [3.507, 9.071, 22.565], [8.8, -0.064, 20.484], [3.539, 7.757, 18.821], [5.257, 7.959, 22.854], [3.488, 1.089, 20.247], [7.003, 1.298, 22.368], [5.288, 5.161, 20.408], [8.782, 8.974, 18.988], [8.759, 4.147, 24.378], [-0.012, 2.513, 18.737], [7.008, 3.824, 22.562], [6.877, 4.959, 18.367], [8.758, 7.68, 20.701], [6.545, 0.988, 16.406], [6.424, 4.921, 16.267], [8.907, 8.617, 17.001], [1.564, 7.928, 14.424], [7.306, 6.499, 12.726], [0.258, 9.841, 14.626], [3.467, 0.99, 16.171], [0.059, 7.752, 18.873], [1.953, 9.033, 16.868], [3.092, 3.875, 15.151], [3.566, -0.675, 16.582], [6.435, 2.658, 12.84], [5.468, 3.396, 16.887], [4.671, 6.47, 11.698], [5.268, 9.354, 16.997], [3.479, -0.265, 18.582], [10.18, 6.344, 16.1], [6.972, 4.117, 14.81], [0.223, 1.213, 16.185]]}, "run_times": ["melt and quench of 2 cells with the learned potential PET-MAD, 64 runs (164 atoms): 2,013 to 4,847 s each on 4 vCPUs (AMD EPYC, Intel Xeon).", "r²SCAN relaxation, 128 runs (164 atoms): 104 to 1,006 s each on 16 vCPUs (AMD EPYC, Intel Xeon).", "HSE06 single point, 4 runs (164 atoms): 482 to 941 s each on 16 vCPUs (AMD EPYC, Intel Xeon)."]}